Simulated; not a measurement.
{"formula": "La2CoNiC", "space_group": "P4/mmm", "property": "optical response and colour of a metal", "method": {"name": "r²SCAN", "program": "dft", "known_error": "In our tests on 21 metals, its reflectance near 633 nm missed the measured one by 4 percentage points in the median, but by 19 to 28 in copper, TiN and AuAl₂, and in an earlier test by 38 in VN."}, "notes": ["The spectrum is that of independent particles, without local fields or spin–orbit coupling. The free electrons' damping isn't calculated, but taken as 0.1 eV. The transitions between bands are smeared by 0.1 eV, and their lifetimes, which would smooth peaks and dips, are left out.", "A reflectance is a flat surface's at normal incidence, and the colour is that of its mirror reflection in daylight. They and ε are means over polarisations. The film is free-standing and has that mean ε, and the sunlight is AM1.5G. The sphere is far smaller than the wavelength, and a value for a range is a mean over photon energy.", "These are the figures of the magnetic order that is given, and can change much with that order. The plasma energy and colour can be far off if the moments are false. r²SCAN misplaces the f levels of La, so the transitions from or to them are unreliable.", "The lowest plasmon is taken as the first energy at which ε₁ rises through zero with an ε₂ under 2, or under 5 if that zero is sharp. The strongest peak of energy loss can lie far higher. Over 8 eV ε₁ often grazes zero, so the plasmon can be many eV wide, and another zero could have counted. Its energy hasn't been tested against measurement.", "The remaining notes are on the crystal's structure and ground state.", "r²SCAN puts the magnetic metals Cr, Fe and Co too low in energy beside many of their compounds, so one that has been made can seem unstable, most of all where that element is among its competing phases.", "r²SCAN can give a metal moments that are too large, or that the real one lacks, and can choose the wrong order."], "values": {"unscreened_plasma_energy_of_free_electrons_eV": 3.11, "least_unscreened_plasma_energy_over_polarisations_eV": 2.78, "polarisation_of_plasmon_and_onset": "across c", "lowest_plasmon_eV": 9.59, "interband_onset_eV": null, "reflectance_percent": {"450 nm": 47, "550 nm": 54, "633 nm": 57, "650 nm": 57}, "permittivity_at_633_nm": {"ε1": -3.0, "ε2": 21}, "interband_ε2": {"0.5 eV": 31, "0.75 eV": 29, "1 eV": 26, "1.25 eV": 33, "1.5 eV": 25, "2 eV": 20, "3 eV": 9.9, "5 eV": 6.2}, "plasmonic_quality_−ε1/ε2_at_633_nm": 0.14, "colour_CIELAB": {"L*": 79, "a*": 0, "b*": 7, "C*": 7}, "sunlight_absorbed_by_an_opaque_piece_percent": 45, "daylight_through_a_10_nm_film_percent": 26, "width_of_hyperbolic_range_eV": 0.0, "absorption_of_a_small_sphere_in_water_um2_per_um3": {"400 to 700 nm": 19, "700 to 1350 nm": 5.0}, "mean_interband_ε2_from_800_to_2500_nm": 29}, "structure": {"cell": {"a": 5.271, "c": 3.6}, "sites": [["La", "2e", 0, 0.5, 0.5], ["Co", "1a", 0, 0, 0], ["Ni", "1c", 0.5, 0.5, 0], ["C", "1b", 0, 0, 0.5]], "relaxed_in": "r²SCAN", "starting_structure": "a calculated one from the Alexandria database"}, "ground_state": {"method": "r²SCAN", "program": "dft", "energy_above_hull_meV_per_atom": 98, "magnetic_order": "antiferromagnetic"}, "notes_on_the_results": {"notes": ["The free electrons' plasma energy is 3.11 eV (3.3 across c and 2.8 along c). The plasmon is given for light polarised across c, where the crystal conducts best. That polarisation's ε₁ first rises through zero at 0.84 eV, but with an ε₂ of 22 that is too damped to count as a plasmon. The lowest zero that is sharp, or has little loss, is the plasmon at 9.59 eV.", "Up to 8 eV, the mean ε₂ of the transitions between bands has a local peak of 33 at 1.2 eV. For light polarised across c, the ε₂ of the transitions between bands is already over 1 at 0.3 eV, the lowest energy that is looked at, so no onset is given. A clear window, in which it stays under 1 just above the plasmon, is looked for only where the plasmon lies under 5 eV.", "At 633 nm, depending on the polarisation, it reflects 54% across c and 62% along c, a contrast of 7 points by the unrounded values.", "The absorption of a small sphere of it in water has no strong, clear peak between 0.5 and 5 eV, but rises to 77 μm² per μm³ by 5 eV. The sphere's plasmon needs ε₁ near −3.5 and a small ε₂.", "From 2.63 eV to 3.41 eV, ε₁ is negative for one polarisation and positive for another, and that is the widest of several such stretches. But to count as hyperbolic it has to be larger in size than ε₂ in both, and no such range is 0.05 eV wide. Within that stretch it comes nearest at 3.12 eV, where ε is 1.3 + 9.8i across c and −4.6 + 9.8i along c."]}, "run_times": {"this_property": ["r²SCAN single point with independent-particle optics (10 atoms, 490 k-points, 245-point k-mesh for the optics, 188 bands, k·p interpolation between the k-points, spin-polarised): 57 s on 16 vCPUs (AMD EPYC)."]}}